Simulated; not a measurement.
{"material": "amorphous SiO₂/largely crystalline HfO₂ with an oxide layer of 75% Nd and 25% Dy", "family": "dipole layers between amorphous silica and largely crystalline hafnia", "design": {"dopant": "Dy", "codopant": "Nd", "share": 75}, "added_cations_1e14_per_cm2": {"Dy": 1.81, "Nd": 5.44}, "method": "Learned potentials made this structure. NEP89 quenched the two films, and PET-MAD relaxed them, and then, with every mass set to 25 u, melted the middle of the stack at 5000 K, held it at 3200 K for 4.5 ps, cooled it to 1400 K in 9 ps and then to 100 K, and relaxed it. r²SCAN in our DFT code at 500 eV (PAW, Γ point, dipole correction) then relaxed it for up to 12 steps, towards 0.12 eV/Å. Atoms tagged 0 stayed where the potentials put them, and those tagged 2 moved as one body. The undoped stacks' and crystalline oxides' values were calculated beforehand in our DFT code, with the same PAW files. A threshold shift is the vacuum step of a blank, which is the same stack with a layer of HfO₂, less this stack's. The learned potential is poor for open 4f shells, so it melted Y in place of Dy, and only the DFT relaxation tells the two apart. There Dy is trivalent, with its 4f electrons held in the core, so their levels are left out of the gap. The learned potential is poor for open 4f shells, so it melted La in place of Nd, and only the DFT relaxation tells the two apart. There Nd is trivalent, with its 4f electrons held in the core, so their levels are left out of the gap.", "check_against_measurements": "This method missed its check: for six elements, differences between mean shifts were 0.32 V off, where 0.25 was allowed and predicting no change gives 0.44. That supports a large change's direction, and not its size. The other quantities are unchecked. Measured with Dy alone, in other stacks: about −0.25 V from a 1 nm cap, of which an unknown share reached the interface (Van Elshocht et al., Journal of Vacuum Science and Technology B 27, 209, 2009). No measured shift was compared for Nd.", "limits": "There is no silicon channel, gate metal or fixed charge, and the layer was put at the interface by hand. The potentials have no explicit long-range electrostatics. PET-MAD's energies favour large dipoles more than r²SCAN's do, so it probably exaggerates differences between layers. The slab's free faces can set its gap. The melt's height is fixed by an assumed volume for each oxide, which the added thickness mostly repeats.", "note": "This is one small glass. Its step scatters from glass to glass by 0.6 to 1.2 V, depending on the layer, so only the mean of many is a prediction. A state's shares are as our DFT code divides it among the atoms, and another division would give other shares.", "caution": "Some of these results are doubtful; see the notes after them.", "zero_of_the_shifts": "The blank only adds HfO₂ to HfO₂, which should shift nothing, yet its vacuum step lies 0.26 ± 0.05 V from that of the stack with no layer, for an unknown cause. So the zero of these shifts is unsure by about that much, and those from the blank were mostly more negative than the measured ones.", "threshold_shift_of_all_cells_V": {"mean": -0.584, "standard_error": 0.072, "cells": 128, "mean_from_the_stack_with_no_layer": -0.319}, "r2SCAN": {"vacuum_step_hafnia_less_silica_eV": -1.458, "slab_gap_eV": 3.759, "highest_filled_state_shares": {"O": 0.95, "Si": 0.03, "Hf": 0.01, "Nd": 0.0, "Dy": 0.01}, "lowest_empty_state_shares": {"O": 0.47, "Si": 0.0, "Hf": 0.52, "Nd": 0.01, "Dy": 0.0}, "threshold_shift_V": -0.067, "largest_force_left_eV_per_angstrom": 0.068, "dopants": {"Dy": {"effective_coordination_number": 5.34, "oxygen_bond_angstrom": 2.257, "share_of_its_oxygens_on_Si": 0.5, "share_of_its_oxygens_on_Hf": 0.6}, "Nd": {"effective_coordination_number": 5.19, "oxygen_bond_angstrom": 2.395, "share_of_its_oxygens_on_Si": 0.5, "share_of_its_oxygens_on_Hf": 0.58}}, "Si_O_Si_bridges": 39, "oxygens_on_one_Si": 18, "O_O_bonds": 0}, "structure_from_the_learned_potentials": {"cell_angstrom": [10.5, 10.5, 29.0], "elements": "O Si Si O O O Si O O O O Si O Si Si O Si Si O O O Si Si O O O O O O O O O Si O O O Si Si O O O Si O O O O Si O Si O Si O O O O Si O O Si Si O O Si Si O O Si O Si O O O Hf O O Hf O O Hf O O O Hf Hf Hf O O Hf O O Hf O O Hf O O O Hf O O O O O O Hf Hf O O O O O O O O O O O Hf Hf O O O O O O Hf Hf O O Hf O O Hf Hf Hf O O O O Hf O Hf Hf Hf Nd O O Dy O Nd O O O Nd Nd O Dy Nd O O Nd O O O", "tags": "11011110011110101111101110110111100101000000001100000110011111001001000012212211222112212211122211111112211121121222122111212212221122222111122111111111111111111111", "positions_angstrom": [[1.266, 2.388, 9.566], [1.899, 8.223, 9.344], [0.545, 3.571, 8.775], [1.805, 0.696, 11.562], [0.163, 4.712, 9.87], [4.07, 3.999, 11.549], [7.178, 4.194, 11.523], [4.433, 6.752, 5.188], [5.133, 9.379, 5.684], [9.912, 6.574, 11.87], [4.864, 5.516, 9.403], [9.578, 5.474, 10.73], [0.281, 2.73, 12.041], [8.955, 9.348, 6.824], [4.272, 9.034, 11.059], [5.259, 4.156, 5.244], [1.514, 5.472, 15.364], [9.059, 9.839, 13.853], [1.807, 7.409, 12.569], [3.107, 9.122, 9.939], [7.726, 4.176, 14.342], [8.358, 6.497, 8.078], [0.437, 7.879, 11.951], [5.002, 1.837, 10.125], [6.447, 2.881, 12.125], [4.256, 7.725, 7.625], [8.688, 6.371, 9.682], [7.591, 7.011, 14.3], [6.817, 6.023, 8.002], [4.331, 1.782, 12.847], [8.79, 4.326, 11.622], [8.362, 9.171, 10.259], [5.843, 0.617, 9.401], [9.848, 2.943, 7.8], [9.446, 10.3, 8.038], [4.946, 7.591, 11.356], [4.066, 5.213, 5.622], [4.864, 2.634, 11.553], [5.896, 3.523, 7.654], [5.955, 1.586, 5.729], [10.474, 4.151, 5.511], [6.244, 3.152, 6.108], [1.408, 8.662, 7.861], [2.59, 8.597, 5.621], [10.284, 9.016, 5.899], [8.441, 7.936, 7.398], [6.953, 5.574, 14.012], [9.868, 0.836, 10.436], [6.064, 0.06, 6.342], [7.864, 3.404, 5.922], [1.165, 8.214, 6.328], [2.559, 4.74, 5.174], [1.379, 4.453, 7.677], [7.428, 0.94, 9.394], [6.686, 5.553, 12.281], [1.242, 4.994, 6.126], [0.971, 6.608, 6.157], [2.531, 6.695, 9.264], [0.673, 1.664, 10.938], [8.806, 0.031, 9.54], [5.551, 9.865, 10.433], [6.96, 4.132, 9.934], [9.262, 3.897, 6.586], [3.867, 6.323, 8.415], [0.652, 8.299, 10.376], [5.434, 0.229, 7.842], [4.122, 8.143, 6.027], [3.829, 9.52, 12.53], [6.134, 4.733, 8.715], [9.126, 5.378, 7.228], [7.634, 10.082, 6.185], [3.843, 5.244, 7.221], [0.174, 7.988, 16.593], [5.725, 7.511, 22.009], [5.724, 10.234, 21.816], [10.5, 0.741, 15.971], [9.225, 7.51, 22.008], [7.477, 5.024, 23.77], [2.006, 8.232, 19.783], [10.014, 8.988, 12.796], [9.227, 10.234, 21.816], [0.474, 2.584, 23.82], [9.225, 3.732, 23.397], [9.36, 6.862, 19.403], [2.824, 0.554, 13.238], [3.974, 5.025, 23.771], [9.223, 2.26, 22.008], [3.267, 10.019, 16.79], [3.974, 7.833, 23.822], [7.474, 2.583, 23.826], [9.464, 10.39, 19.681], [0.545, 0.916, 20.194], [1.651, 1.395, 17.201], [9.226, 8.981, 23.399], [0.475, 7.833, 23.822], [0.476, 10.275, 23.773], [0.212, 6.405, 15.47], [1.327, 4.83, 18.826], [4.49, 8.558, 16.469], [3.829, 7.452, 20.095], [7.509, 6.673, 20.158], [6.115, 9.27, 18.835], [10.404, 8.634, 19.881], [0.474, 5.025, 23.771], [2.226, 3.731, 23.397], [5.759, 7.348, 19.358], [3.039, 3.596, 19.13], [1.384, 9.508, 16.102], [7.475, 10.274, 23.773], [4.146, 1.567, 20.214], [7.719, 0.919, 19.986], [9.227, 4.984, 21.813], [4.104, 1.067, 17.814], [2.226, 10.234, 21.816], [5.726, 4.985, 21.814], [5.726, 2.26, 22.01], [9.754, 2.624, 16.113], [5.726, 3.731, 23.397], [7.474, 6.396, 22.297], [0.733, 6.296, 20.206], [9.418, 9.334, 15.41], [9.025, 7.95, 17.748], [2.226, 2.259, 22.008], [4.967, 5.405, 19.079], [3.975, 2.584, 23.823], [3.975, 1.144, 22.299], [4.928, 3.681, 19.985], [7.476, 7.833, 23.824], [2.224, 4.985, 21.814], [2.225, 8.981, 23.398], [0.582, 3.071, 19.022], [3.806, 0.678, 15.158], [0.474, 6.395, 22.296], [5.726, 8.981, 23.399], [0.474, 1.145, 22.298], [2.224, 7.511, 22.006], [3.975, 10.275, 23.774], [9.564, 0.495, 17.797], [6.351, 6.899, 17.506], [2.286, 1.576, 19.146], [1.369, 1.374, 14.488], [7.474, 1.145, 22.299], [3.974, 6.396, 22.296], [5.903, 0.788, 18.744], [7.302, 8.061, 11.815], [1.499, 7.319, 18.008], [1.946, 4.783, 16.851], [9.853, 3.177, 13.846], [2.469, 9.88, 18.827], [3.696, 6.006, 12.623], [1.282, 4.163, 14.458], [7.488, 9.642, 13.574], [2.85, 6.235, 14.934], [8.89, 2.949, 18.189], [6.933, 8.722, 16.303], [9.335, 0.924, 14.094], [2.592, 2.712, 15.79], [4.507, 5.777, 16.578], [4.626, 3.417, 15.874], [6.685, 0.766, 16.886], [5.952, 1.996, 14.957], [9.782, 5.216, 18.357], [5.393, 5.614, 14.442], [6.313, 2.895, 18.905]]}, "structure_after_r2SCAN": {"cell_angstrom": [10.5, 10.5, 29.0], "elements": "O Si Si O O O Si O O O O Si O Si Si O Si Si O O O Si Si O O O O O O O O O Si O O O Si Si O O O Si O O O O Si O Si O Si O O O O Si O O Si Si O O Si Si O O Si O Si O O O Hf O O Hf O O Hf O O O Hf Hf Hf O O Hf O O Hf O O Hf O O O Hf O O O O O O Hf Hf O O O O O O O O O O O Hf Hf O O O O O O Hf Hf O O Hf O O Hf Hf Hf O O O O Hf O Hf Hf Hf Nd O O Dy O Nd O O O Nd Nd O Dy Nd O O Nd O O O", "tags": "11011110011110101111101110110111100101000000001100000110011111001001000012212211222112212211122211111112211121121222122111212212221122222111122111111111111111111111", "positions_angstrom": [[1.287, 2.36, 9.498], [1.936, 8.193, 9.32], [0.545, 3.571, 8.775], [1.877, 0.573, 11.364], [0.258, 4.736, 9.863], [4.196, 4.038, 11.609], [7.293, 4.113, 11.46], [4.433, 6.752, 5.188], [5.133, 9.379, 5.684], [9.92, 6.528, 11.848], [4.863, 5.507, 9.401], [9.622, 5.436, 10.696], [0.446, 2.657, 11.996], [8.955, 9.348, 6.824], [4.393, 8.963, 10.986], [5.259, 4.156, 5.244], [1.756, 5.262, 15.252], [9.151, 9.772, 13.756], [1.858, 7.269, 12.522], [3.205, 9.02, 9.889], [7.923, 4.112, 14.201], [8.358, 6.497, 8.078], [0.506, 7.789, 11.91], [5.039, 1.93, 10.025], [6.532, 2.821, 12.074], [4.256, 7.725, 7.625], [8.712, 6.348, 9.677], [7.846, 6.936, 14.154], [6.817, 6.023, 8.002], [4.411, 1.665, 12.665], [8.904, 4.201, 11.514], [8.36, 9.165, 10.218], [5.863, 0.663, 9.373], [9.848, 2.943, 7.8], [9.446, 10.3, 8.038], [5.162, 7.561, 11.263], [4.066, 5.213, 5.622], [4.936, 2.653, 11.488], [5.896, 3.523, 7.654], [5.955, 1.586, 5.729], [10.474, 4.151, 5.511], [6.244, 3.152, 6.108], [1.408, 8.662, 7.861], [2.59, 8.597, 5.621], [10.284, 9.016, 5.899], [8.441, 7.936, 7.398], [7.162, 5.508, 13.889], [9.868, 0.836, 10.43], [6.064, 0.06, 6.342], [7.864, 3.404, 5.922], [1.165, 8.214, 6.328], [2.559, 4.74, 5.174], [1.379, 4.453, 7.677], [7.449, 0.967, 9.372], [6.882, 5.52, 12.176], [1.242, 4.994, 6.126], [0.971, 6.608, 6.157], [2.512, 6.652, 9.23], [0.735, 1.602, 10.857], [8.806, 0.032, 9.531], [5.563, 9.955, 10.44], [6.999, 4.104, 9.89], [9.262, 3.897, 6.586], [3.867, 6.323, 8.415], [0.701, 8.258, 10.356], [5.434, 0.229, 7.842], [4.122, 8.143, 6.027], [3.857, 9.312, 12.47], [6.134, 4.733, 8.715], [9.126, 5.378, 7.228], [7.634, 10.082, 6.185], [3.843, 5.244, 7.221], [0.442, 7.83, 16.341], [6.141, 6.97, 21.65], [6.14, 9.693, 21.456], [10.744, 0.58, 15.777], [9.64, 6.969, 21.648], [7.892, 4.484, 23.411], [2.417, 7.936, 19.501], [10.085, 8.934, 12.689], [9.643, 9.693, 21.457], [0.89, 2.043, 23.461], [9.64, 3.191, 23.038], [9.816, 6.502, 19.15], [2.906, 0.433, 13.023], [4.389, 4.484, 23.411], [9.638, 1.719, 21.648], [3.554, 9.747, 16.458], [4.39, 7.292, 23.463], [7.89, 2.042, 23.466], [9.788, 9.84, 19.307], [0.906, 0.359, 19.85], [1.957, 1.144, 16.976], [9.642, 8.44, 23.04], [0.891, 7.292, 23.463], [0.891, 9.734, 23.414], [0.416, 6.151, 15.357], [1.712, 4.36, 18.655], [4.805, 8.335, 16.1], [4.231, 7.072, 19.674], [7.939, 6.248, 19.815], [6.499, 8.887, 18.506], [10.901, 8.2, 19.779], [0.889, 4.484, 23.411], [2.641, 3.19, 23.038], [6.179, 6.958, 19.04], [3.443, 3.169, 18.795], [1.636, 9.316, 15.772], [7.89, 9.733, 23.414], [4.565, 1.102, 19.874], [8.092, 0.435, 19.7], [9.642, 4.444, 21.454], [4.452, 0.75, 17.482], [2.641, 9.692, 21.456], [6.141, 4.444, 21.455], [6.141, 1.719, 21.651], [10.05, 2.464, 16.009], [6.141, 3.19, 23.038], [7.89, 5.855, 21.938], [1.186, 5.871, 19.888], [9.581, 9.203, 15.265], [9.419, 7.928, 17.732], [2.641, 1.718, 21.648], [5.388, 4.978, 18.815], [4.39, 2.043, 23.464], [4.39, 0.604, 21.939], [5.339, 3.239, 19.645], [7.891, 7.292, 23.465], [2.64, 4.444, 21.455], [2.641, 8.44, 23.039], [0.937, 2.66, 18.995], [4.024, 0.509, 14.891], [0.89, 5.854, 21.937], [6.141, 8.44, 23.04], [0.889, 0.604, 21.938], [2.64, 6.97, 21.647], [4.39, 9.734, 23.414], [9.887, 0.308, 17.591], [6.64, 6.54, 17.175], [2.633, 1.172, 18.89], [1.551, 1.244, 14.3], [7.89, 0.604, 21.94], [4.39, 5.855, 21.937], [6.25, 0.388, 18.392], [7.454, 7.955, 11.781], [1.753, 7.175, 17.699], [2.282, 4.533, 16.689], [10.026, 3.109, 13.809], [2.879, 9.557, 18.497], [3.868, 6.054, 12.602], [1.542, 3.968, 14.329], [7.569, 9.573, 13.513], [3.058, 6.09, 14.838], [9.258, 2.595, 18.121], [7.147, 8.447, 16.016], [9.455, 0.846, 13.981], [2.895, 2.498, 15.582], [4.754, 5.461, 16.378], [4.933, 3.228, 15.615], [6.944, 0.372, 16.501], [6.134, 1.654, 14.668], [10.166, 4.836, 18.131], [5.604, 5.637, 14.296], [6.773, 2.468, 18.609]]}, "notes_on_the_results": {"known_limit": "Where our DFT code holds a lanthanide's 4f shell in the core, it uses pslibrary's PAW files with an added f projector. That projector was set by agreement with VASP, so a repeat in VASP isn't wholly independent. "}, "run_times": ["melt and quench of 2 cells with the learned potential PET-MAD, 64 runs (164 atoms): 2,217 to 6,336 s each on 4 vCPUs (AMD EPYC, Intel Xeon).", "r²SCAN relaxation in our DFT code, 128 runs (164 atoms): 153 to 1,060 s each on 16 vCPUs (AMD EPYC, Intel Xeon).", "HSE06 single point in our DFT code, 4 runs (164 atoms): 430 to 1,171 s each on 16 vCPUs (AMD EPYC, Intel Xeon)."]}